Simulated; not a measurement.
{"formula": "Cs2KGa9", "space_group": "I-4m2", "property": "electric field gradients and quadrupole couplings", "method": {"name": "r²SCAN", "program": "dft", "known_error": "In our tests on 74 crystals, 83 quadrupole couplings of various elements lay typically 10% from the measured ones, and within 25% four times in five, though small ones can be far off."}, "notes": ["The gradients are for atoms at rest. Vzz is the tensor's principal value of largest size. A coupling is the size of eQVzz/h, for the isotope's tabulated quadrupole moment Q (Stone, IAEA, INDC(NDS)-0833, 2021). A site's number counts its element's sites in the structure's order."], "caution": "The crystal's structure or ground state is in some doubt; see the notes after the results.", "values": {"sites": {"Cs": {"Vzz_1e21_V_per_m2": -7.39, "asymmetry": 0.0, "isotope": "133Cs", "quadrupole_coupling_size_MHz": 0.613, "highest_NQR_line_MHz": 0.131}, "K": {"Vzz_1e21_V_per_m2": -1.51, "asymmetry": 0.0, "isotope": "39K", "quadrupole_coupling_size_MHz": 2.2, "highest_NQR_line_MHz": 1.1}, "Ga1": {"Vzz_1e21_V_per_m2": -1.23, "asymmetry": 0.0, "Vzz_axis": "along c", "isotope": "69Ga", "quadrupole_coupling_size_MHz": 5.08, "highest_NQR_line_MHz": 2.54}, "Ga2": {"Vzz_1e21_V_per_m2": 9.93, "asymmetry": 0.39, "Vzz_axis": "at right angles to c", "isotope": "69Ga", "quadrupole_coupling_size_MHz": 41.1, "highest_NQR_line_MHz": 21.1}, "Ga3": {"Vzz_1e21_V_per_m2": -4.28, "asymmetry": 0.79, "Vzz_axis": "at 18° to its shortest bond (to Ga)", "isotope": "69Ga", "quadrupole_coupling_size_MHz": 17.7, "highest_NQR_line_MHz": 9.71}}}, "structure": {"cell": {"a": 6.371, "c": 14.931}, "sites": [["Cs", "4e", 0, 0, 0.1234], ["K", "2c", 0, 0.5, 0.25], ["Ga", "2d", 0, 0.5, 0.75], ["Ga", "8i", 0.1919, 0, 0.3593], ["Ga", "8i", 0.2918, 0, 0.5265]], "relaxed_in": "r²SCAN", "starting_structure": "a calculated one, made by putting other elements into a structure from the Materials Project or the Crystallography Open Database and relaxing it with the learned potential PET-OMat"}, "ground_state": {"method": "r²SCAN", "program": "dft", "energy_above_hull_meV_per_atom": 0, "magnetic_order": "none"}, "notes_on_the_results": {"notes": ["By Löwdin's projections, Ga1's p orbital along the axis of Vzz holds 0.73 electrons, and the two across it 0.73 each on average; Ga2's p orbital along the axis of Vzz holds 0.59 electrons, and the two across it 0.75 each on average; Ga3's p orbital along the axis of Vzz holds 0.74 electrons, and the two across it 0.64 each on average. These counts move charge from anions to cations, so they compare only between sites with like neighbours, and to about 0.03 electron. In our tests an imbalance of under 0.2 electron followed the gradient poorly.", "The remaining notes are on the crystal's structure and ground state.", "In r²SCAN, a gap as narrow as this crystal's is often half the real one, or less."]}, "run_times": {"this_property": ["r²SCAN single point with electric field gradients (12 atoms, 147 k-points): 22 s on 4 vCPUs (Intel Xeon).", "r²SCAN single point (12 atoms, 147 k-points): 44 s on 4 vCPUs (Intel Xeon).", "Together these used 4.4 vCPU-minutes."]}}